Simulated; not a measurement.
{"formula": "TiNb3(PO4)6", "space_group": "P1", "property": "orbital make-up of the electronic states", "method": {"name": "r²SCAN+U (U = 1.4 eV on Ti), with Löwdin's projections of the states", "program": "our DFT code", "known_error": "In our tests on eleven compounds of Cr to Ni, VASP's U, which acts on other orbitals than our DFT code's, gave the d states 1 to 9 points more of the valence edge, in one made the lowest empty state another band's, and moved the d states' centre up by up to 0.4 eV and the anion's p down by up to 0.6 in the five where those were compared, while another choice of orbitals often changes a share by 10 to 60% of itself."}, "notes": ["Our DFT code projects the states on free atoms' orbitals, made orthogonal by Löwdin's method, and our own script averages over energy, so counts and shares are approximate.", "A shell's centre is the mean energy of the middle 80% of its filled states, over all its element's atoms, and its marks are the means around their 10% and 90% points. Its count includes its share of the bonds, so a formally empty shell has one too.", "What a shell has below the lowest energy that is counted, as in the 2s bands of N, O and F, is left out, so its count can be short.", "Energies are from the valence-band top, and states are counted down to −12 eV. A shell may have gaps between its marks, so its centre is a mean and needn't be a level. Weight in a distant band can pull a mark far out, and the centre too.", "The U lowers the filled states of the shell that it acts on and raises the empty ones, so these figures depend on its size.", "The shares of the highest filled and the lowest empty state are means over any states that are degenerate with them. Those within 0.3 eV can differ, since a flatter band nearby can outweigh that state.", "The rest of the states lies in shells that aren't named, such as most elements' outer s, or in no orbital, as between the atoms. Most metals' empty p shells aren't projected on, so their neighbours' counts and shares take in part of that weight.", "The remaining notes are on the crystal's structure and ground state.", "r²SCAN+U can choose the wrong magnetic order, or give one to a crystal that really has none.", "A U can give moments to a compound with one d electron that really has none, as it does the metal SrVO₃, and VO₂, whose ions really pair.", "With a U, an order of the d orbitals can distort a crystal far more than it really does."], "caution": "The crystal's structure or ground state is in some doubt; see the notes after the results.", "structure": {"cell": {"a": 8.689, "b": 8.691, "c": 8.935, "alpha": 90.18, "beta": 118.84, "gamma": 119.96}, "sites": [["Ti", "1a", 0, 0, 0], ["Nb", "1a", 0.0007, 0.4995, 0.5004], ["Nb", "1a", 0.5672, 0.2827, 0.8495], ["Nb", "1a", 0.5671, 0.7831, 0.3467], ["P", "1a", 0.0655, 0.3917, 0.1705], ["P", "1a", 0.0666, 0.1738, 0.6781], ["P", "1a", 0.501, 0.1083, 0.1744], ["P", "1a", 0.5065, 0.8905, 0.68], ["P", "1a", 0.7842, 0.6737, 0.1732], ["P", "1a", 0.7879, 0.6135, 0.6785], ["O", "1a", 0.0555, 0.156, 0.8387], ["O", "1a", 0.0557, 0.2159, 0.1465], ["O", "1a", 0.0695, 0.435, 0.3397], ["O", "1a", 0.0875, 0.3554, 0.6433], ["O", "1a", 0.2657, 0.1907, 0.7055], ["O", "1a", 0.273, 0.5623, 0.1993], ["O", "1a", 0.2881, 0.729, 0.6408], ["O", "1a", 0.3135, 0.0942, 0.153], ["O", "1a", 0.4929, 0.9282, 0.1988], ["O", "1a", 0.5048, 0.8598, 0.5091], ["O", "1a", 0.5156, 0.0722, 0.7059], ["O", "1a", 0.52, 0.1382, 0.0121], ["O", "1a", 0.6324, 0.4949, 0.0089], ["O", "1a", 0.633, 0.4408, 0.7042], ["O", "1a", 0.6384, 0.7088, 0.1977], ["O", "1a", 0.6502, 0.6402, 0.506], ["O", "1a", 0.6815, 0.8971, 0.8434], ["O", "1a", 0.7101, 0.2699, 0.3454], ["O", "1a", 0.869, 0.0072, 0.5054], ["O", "1a", 0.8765, 0.3808, 0.0071], ["O", "1a", 0.902, 0.6305, 0.3422], ["O", "1a", 0.9188, 0.5617, 0.6473], ["O", "1a", 0.9377, 0.7848, 0.8403], ["O", "1a", 0.9415, 0.8386, 0.1546]], "relaxed_in": "r²SCAN+U (U = 1.4 eV on Ti)", "starting_structure": "a calculated one from the Materials Project"}, "values": {"filled_shells": {"Ti 3d": {"electrons_per_atom": 2.0, "centre_eV": -3.73, "lower_mark_eV": -8.5, "upper_mark_eV": 0.0}, "Nb 4d": {"electrons_per_atom": 2.5, "centre_eV": -7.51, "lower_mark_eV": -11.1, "upper_mark_eV": -4.8}, "P 3p": {"electrons_per_atom": 1.0, "centre_eV": -8.14, "lower_mark_eV": -9.9, "upper_mark_eV": -5.1}, "O 2p": {"electrons_per_atom": 4.9, "centre_eV": -5.9, "lower_mark_eV": -9.5, "upper_mark_eV": -3.5}}, "shares_within_0.3_eV_of_the_valence_band_top_percent": {"Ti 3d": 77, "O 2p": 13, "Nb 4d": 5, "P 3p": 3, "the rest": 3}, "shares_within_0.3_eV_of_the_conduction_band_bottom_percent": {"Nb 4d": 69, "O 2p": 19, "P 3p": 5, "Ti 3d": 1, "the rest": 7}, "shares_of_the_highest_filled_state_percent": {"Ti 3d": 78, "O 2p": 13, "Nb 4d": 3, "P 3p": 2, "the rest": 3}, "shares_of_the_lowest_empty_state_percent": {"Nb 4d": 70, "O 2p": 17, "P 3p": 6, "the rest": 7}, "other_spins_edge_below_the_valence_band_top_eV": 3.05, "other_spins_edge_above_the_conduction_band_bottom_eV": 0.03, "top_and_bottom_have_opposite_spins": false}, "ground_state": {"method": "r²SCAN+U", "program": "our DFT code", "energy_above_hull_meV_per_atom": 0, "magnetic_order": "ferromagnetic", "kind_of_order_is_decided_in_this_method": false}, "notes_on_the_results": {"notes": ["The remaining notes are on the crystal's structure and ground state.", "The crystal's structure is within 0.1 Å of space group R3.", "The crystal's relaxation began in space group R3 with 34 atoms in the primitive cell, and didn't keep that symmetry.", "The magnetic order is undecided, since the lowest states are too close to rank with confidence. The spins lie 8.7 Å or more apart and hardly couple, so they would be paramagnetic at all but the lowest temperatures.", "The electrons with a U may settle in several states, and this is the lowest that a search found in this cell."]}, "run_times": {"this_property": ["Our DFT code, r²SCAN+U single point with density of states (34 atoms, 80 k-points, 576-point k-mesh for the density of states, spin-polarised): 14 min on 16 vCPUs (AMD EPYC)."]}}